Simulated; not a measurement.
{"formula": "Rh5Ir", "space_group": "C2/m", "property": "relaxed structure and formation energy", "method": {"name": "r²SCAN", "program": "dft", "known_error": "On alloys and other crystals with few anions or none in our tests, it missed measured formation enthalpies by 0.05 eV per atom and volumes by 1.5% on average. Its competing phases and elements may have used any of our builds. Put on one zero, their energies agreed within 0.13 meV per atom in nine of ten, but about one magnetic run in fifty ended in another state."}, "notes": ["A learned potential took the relaxation's first steps, and DFT finished it. No distortion of lower symmetry was looked for, except any that an order of spins or orbitals brings, so the crystal may be unstable against one.", "The values with spin–orbit coupling rest on a further run, with no atom moved. All the others leave it out.", "The hull is built from a list of measured and predicted phases of these elements, in the same method. Most of those were relaxed by a learned potential and then loosely by DFT, which in a few left the potential's cell as it was.", "In our tests the cohesive energies of 22 transition metals missed by 0.4 eV per atom on average, and a compound carries its elements' errors in proportion.", "The states at the Fermi level are averaged over about 0.1 eV.", "A label such as Rh1 counts that element's sites, in the structure's order.", "The formation energy is relative to fcc Rh and fcc Ir."], "caution": "Some of these results are doubtful; see the notes after them.", "structure": {"cell": {"a": 8.513, "b": 3.806, "c": 5.383, "beta": 108.44}, "sites": [["Rh", "2a", 0, 0, 0], ["Rh", "4i", 0.3332, 0, 0.6658], ["Rh", "4i", 0.3353, 0, 0.1683], ["Ir", "2c", 0, 0, 0.5]], "relaxed_in": "r²SCAN", "before_relaxation": {"source": "a calculated one from the Alexandria database", "space_group": "C2/m", "cell": {"a": 8.602, "b": 3.842, "c": 5.449, "beta": 108.47}, "sites": [["Rh", "2a", 0, 0, 0], ["Rh", "4i", 0.333, 0, 0.6655], ["Rh", "4i", 0.3354, 0, 0.1687], ["Ir", "2c", 0, 0, 0.5]]}}, "values": {"formation_energy_eV_per_atom": -0.013, "energy_above_hull_meV_per_atom": 2, "cohesive_energy_eV_per_atom": 5.73, "band_gap_eV": 0.0, "states_at_fermi_level_per_eV_per_atom": 1.16, "unenhanced_sommerfeld_coefficient_mJ_per_K2_per_mol_of_atoms": 2.73, "density_g_per_cm3": 14.18, "volume_Å3_per_atom": 13.79, "magnetic_order": "none", "formation_energy_with_spin_orbit_eV_per_atom": -0.021, "band_gap_with_spin_orbit_eV": 0.0, "states_at_fermi_level_with_spin_orbit_per_eV_per_atom": 1.14, "dimensions_of_bonding": 3, "is_polar": false, "nearest_neighbours_Å": {"Rh–Ir": 2.68, "Rh–Rh": 2.68}, "neighbours": {"Rh1": "10 Rh (8 at 2.69 and 2 at 2.71 Å) and 2 Ir at 2.69 Å [cuboctahedron]", "Rh2": "9 Rh (2 at 2.68, 4 at 2.69 and 3 at 2.70 Å) and 3 Ir at 2.69 Å [cuboctahedron]", "Rh3": "10 Rh at 2.68 to 2.71 Å and 2 Ir at 2.68 Å [cuboctahedron]", "Ir": "12 Rh (4 at 2.68 and 8 at 2.69 Å) [cuboctahedron]"}, "shortest_distances_of_other_pairs_Å": {"Ir–Ir": 3.81}, "lowest_mixture_of_other_formulas": [{"formula": "Rh4Ir", "space_group": "I4/m", "share_of_atoms": 0.833, "formation_energy_eV_per_atom": -0.018, "structure_is_from": "Alexandria"}, {"formula": "Rh", "share_of_atoms": 0.167}], "energy_above_that_mixture_meV_per_atom": 2}, "notes_on_the_results": {"notes": ["Another structure of this formula, one from Alexandria in space group Cmmm, lies 2 meV per atom above the crystal, which counts as a tie, and has nearly the same volume.", "No lower state came from starting with parallel or opposed spins."]}, "run_times": {"relaxation_and_ground_state": ["The learned potential PET-MAD, first guess at the structure, which DFT may not use (6 atoms): 13 s on 4 vCPUs (AMD EPYC).", "r²SCAN single point, 19 runs (6 atoms): from 10 s (432 k-points, light settings) to 27 s (432 k-points, spin-polarised, light settings) on 4 vCPUs (AMD EPYC), summing to 5.3 min.", "r²SCAN relaxation, 2 runs (6 atoms): 10 s (480 k-points, 5 steps) and 12 s (972 k-points, 4 steps) on 16 vCPUs (AMD EPYC).", "r²SCAN single point with band energies (6 atoms, 540 k-points, bands at 614 k-points): 13 s on 16 vCPUs (AMD EPYC).", "r²SCAN single point with density of states (6 atoms, 288 k-points, 2,304-point k-mesh for the density of states): 12 s on 16 vCPUs (AMD EPYC).", "r²SCAN+SOC single point with density of states (6 atoms, 288 k-points, 2,304-point k-mesh for the density of states): 27 s on 16 vCPUs (AMD EPYC).", "Together these used 42 vCPU-minutes."]}}